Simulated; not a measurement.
{"material": "amorphous SiO₂/largely crystalline HfO₂ with an oxide layer of 75% U and 25% Be", "family": "dipole layers between amorphous silica and largely crystalline hafnia", "design": {"dopant": "Be", "codopant": "U", "share": 75}, "added_cations_1e14_per_cm2": {"Be": 1.81, "U": 5.44}, "method": "Learned potentials made this structure. NEP89 quenched the two films, and PET-MAD relaxed them, and then, with every mass set to 25 u, melted the middle of the stack at 5000 K, held it at 3200 K for 4.5 ps, cooled it to 1400 K in 9 ps and then to 100 K, and relaxed it. r²SCAN at 500 eV (PAW, Γ point, dipole correction) then relaxed it for up to 12 steps, towards 0.12 eV/Å. Atoms tagged 0 stayed where the potentials put them, and those tagged 2 moved as one body. The undoped stacks' and crystalline oxides' values were calculated beforehand in the DFT code, with the same PAW files. A threshold shift is the vacuum step of a blank, which is the same stack with a layer of HfO₂, less this stack's.", "check_against_measurements": "This method missed its check: for six elements, differences between mean shifts were 0.32 V off, where 0.25 was allowed and predicting no change gives 0.44. That supports a large change's direction, and not its size. The other quantities are unchecked. No measured shift was compared for Be. No measured shift was compared for U.", "limits": "There is no silicon channel, gate metal or fixed charge, and the layer was put at the interface by hand. The potentials have no explicit long-range electrostatics. PET-MAD's energies favour large dipoles more than r²SCAN's do, so it probably exaggerates differences between layers. The slab's free faces can set its gap. The melt's height is fixed by an assumed volume for each oxide, which the added thickness mostly repeats.", "note": "This is one small glass. Its step scatters from glass to glass by 0.6 to 1.2 V, depending on the layer, so only the mean of many is a prediction. A state's shares are as the DFT code divides it among the atoms, and another division would give other shares.", "zero_of_the_shifts": "The blank only adds HfO₂ to HfO₂, which should shift nothing, yet its vacuum step lies 0.26 ± 0.05 V from that of the stack with no layer, for an unknown cause. So the zero of these shifts is unsure by about that much, and those from the blank were mostly more negative than the measured ones. This layer's mean shift is negative from the blank and positive from the stack with no layer, so the calculation doesn't show which way it moves a threshold.", "threshold_shift_of_all_cells_V": {"mean": -0.044, "standard_error": 0.062, "cells": 123, "mean_from_the_stack_with_no_layer": 0.228}, "r2SCAN": {"vacuum_step_hafnia_less_silica_eV": -1.18, "slab_gap_eV": 1.645, "highest_filled_state_shares": {"O": 0.95, "Si": 0.0, "Hf": 0.05, "U": 0.0, "Be": 0.0}, "lowest_empty_state_shares": {"O": 0.1, "Si": 0.0, "Hf": 0.0, "U": 0.89, "Be": 0.0}, "threshold_shift_V": -0.445, "largest_force_left_eV_per_angstrom": 0.472, "dopants": {"Be": {"effective_coordination_number": 3.89, "oxygen_bond_angstrom": 1.676, "share_of_its_oxygens_on_Si": 0.0, "share_of_its_oxygens_on_Hf": 1.0}, "U": {"effective_coordination_number": 4.95, "oxygen_bond_angstrom": 2.049, "share_of_its_oxygens_on_Si": 0.2, "share_of_its_oxygens_on_Hf": 0.6}}, "Si_O_Si_bridges": 44, "oxygens_on_one_Si": 8, "O_O_bonds": 0}, "structure_from_the_learned_potentials": {"cell_angstrom": [10.5, 10.5, 30.0], "elements": "O Si O O O O O O O O O O O Si Si Si O O Si Si O O O O Si Si O Si Si O Si O Si O O O O Si O Si Si O O O Si O O O O O Si O O O O O O O Si O Si O Si O O Si Si Si Si O O O O Hf O O O Hf O O O Hf O O Hf O O Hf Hf O O Hf O O O O Hf O O O O Hf Hf O Hf O Hf Hf O Hf O O O Hf O O Hf O O Hf O O O Hf Hf O Hf O O O O Hf Hf O O Hf O O O O O Hf O O O O O U U O O O Be U U O O Be O U O O O O U O O O O O O O", "tags": "1001100011101111001100100000111001101100011111010110100111100001110011001211212221112211222111111221212222212112122211212211211122122112211122211111111111111111111111111111", "positions_angstrom": [[7.588, 8.968, 11.946], [8.002, 7.991, 6.127], [7.133, 3.147, 7.498], [7.901, 6.598, 9.589], [1.126, 5.789, 10.458], [8.863, 3.274, 5.59], [6.727, 7.056, 5.74], [1.797, 2.548, 8.577], [9.626, 7.274, 11.845], [4.85, 5.097, 12.836], [3.562, 6.527, 10.897], [3.029, 1.208, 6.663], [10.061, 9.958, 12.219], [6.478, 10.168, 11.806], [9.929, 3.532, 11.847], [0.23, 6.879, 16.126], [7.755, 9.486, 5.465], [6.931, 1.698, 5.241], [4.886, 4.402, 11.339], [3.145, 7.745, 11.86], [6.109, 5.636, 7.873], [7.339, 0.576, 7.601], [10.405, 3.458, 10.293], [2.779, 5.827, 8.478], [5.842, 5.8, 6.286], [6.678, 1.872, 8.368], [9.803, 2.257, 8.045], [6.895, 0.259, 6.042], [4.686, 9.132, 9.66], [10.495, 7.473, 14.612], [0.458, 6.351, 11.85], [10.271, 7.116, 8.258], [10.006, 3.238, 6.727], [1.599, 7.451, 12.311], [5.656, 3.009, 11.585], [5.298, 10.439, 6.045], [5.875, 5.283, 10.418], [7.157, 2.474, 11.362], [10.113, 4.796, 7.173], [2.876, 5.554, 6.879], [8.895, 7.682, 8.916], [7.305, 2.153, 9.793], [8.295, 3.502, 11.882], [5.789, 10.14, 10.328], [9.142, 8.792, 11.519], [10.451, 2.149, 12.533], [8.03, 8.326, 7.711], [3.441, 4.143, 10.581], [1.516, 6.285, 6.294], [1.668, 6.191, 16.249], [0.581, 0.762, 11.903], [4.183, 9.732, 8.21], [7.33, 1.03, 12.056], [0.881, 2.665, 6.078], [4.234, 6.1, 6.155], [9.273, 8.893, 9.913], [3.956, 7.615, 13.263], [3.522, 8.978, 10.833], [2.66, 5.497, 10.045], [3.01, 3.944, 6.685], [10.464, 6.344, 6.834], [6.355, 4.455, 5.47], [4.367, 0.51, 7.248], [10.492, 4.918, 12.525], [0.542, 0.954, 10.265], [6.312, 6.35, 9.308], [2.219, 2.569, 6.997], [7.271, 3.165, 5.885], [0.364, 2.265, 9.304], [5.454, 7.728, 9.37], [9.401, 7.14, 5.828], [5.075, 1.674, 8.15], [7.172, 4.874, 20.945], [9.115, 10.146, 24.331], [2.255, 2.538, 19.348], [0.449, 10.024, 20.696], [5.614, 8.683, 22.938], [8.996, 6.322, 20.614], [2.115, 0.906, 22.751], [2.116, 3.431, 22.94], [7.365, 0.94, 24.707], [5.596, 6.201, 20.434], [3.158, 3.814, 17.034], [9.11, 7.81, 19.182], [7.364, 7.564, 23.228], [3.863, 6.191, 24.699], [4.354, 9.677, 15.287], [8.963, 1.484, 17.344], [2.115, 10.148, 24.333], [3.866, 8.998, 24.759], [9.113, 0.9, 22.748], [5.519, 0.901, 20.593], [3.802, 2.293, 13.476], [7.145, 8.223, 17.132], [9.012, 2.246, 19.323], [7.327, 7.394, 21.032], [3.052, 5.604, 17.605], [3.865, 0.94, 24.703], [2.115, 8.681, 22.94], [6.517, 5.35, 18.559], [5.616, 6.157, 22.746], [7.351, 3.507, 19.525], [3.865, 2.316, 23.232], [9.115, 3.426, 22.943], [5.615, 4.9, 24.328], [7.362, 3.75, 24.758], [3.863, 7.567, 23.23], [7.678, 5.227, 16.944], [7.364, 8.998, 24.755], [0.613, 9.02, 18.893], [3.808, 10.018, 20.529], [0.366, 3.747, 24.758], [7.312, 2.073, 21.139], [5.616, 10.149, 24.331], [9.116, 8.677, 22.94], [0.362, 6.188, 24.708], [9.264, 0.712, 20.659], [0.633, 4.665, 20.963], [9.118, 6.15, 22.747], [2.221, 0.827, 20.561], [2.109, 6.155, 22.749], [3.865, 3.75, 24.758], [2.361, 7.983, 19.289], [2.119, 6.334, 20.572], [0.364, 7.561, 23.233], [7.237, 0.492, 17.113], [2.671, 1.878, 17.344], [9.333, 10.362, 18.646], [0.365, 8.997, 24.759], [7.364, 6.191, 24.699], [7.481, 10.046, 20.588], [2.114, 4.899, 24.331], [7.364, 2.313, 23.233], [3.833, 5.441, 19.581], [2.171, 1.449, 15.48], [0.365, 2.312, 23.232], [5.615, 3.432, 22.937], [6.452, 7.862, 14.617], [9.112, 4.851, 19.197], [0.368, 2.024, 21.082], [5.617, 0.906, 22.751], [9.115, 4.898, 24.331], [0.363, 0.938, 24.703], [0.326, 7.263, 21.06], [0.229, 8.35, 16.944], [8.67, 9.516, 14.623], [5.357, 7.891, 19.345], [0.107, 9.556, 14.857], [3.641, 0.702, 14.282], [1.386, 5.518, 18.776], [5.881, 2.226, 19.008], [1.922, 9.392, 14.928], [3.899, 8.511, 19.979], [0.454, 3.644, 19.346], [7.278, 8.981, 18.87], [1.782, 0.159, 18.521], [4.447, 1.267, 16.955], [5.763, 1.092, 17.79], [4.361, 6.657, 16.298], [6.542, 9.706, 15.084], [0.339, 2.768, 17.606], [10.087, 0.75, 15.887], [1.893, 0.365, 12.699], [7.929, 3.312, 17.248], [4.923, 6.226, 14.519], [3.916, 1.983, 21.162], [9.442, 5.984, 16.524], [5.683, 10.303, 18.823], [6.301, 0.983, 14.843], [5.401, 10.018, 12.98], [6.427, 5.19, 15.366], [3.854, 7.352, 21.198]]}, "structure_after_r2SCAN": {"cell_angstrom": [10.5, 10.5, 30.0], "elements": "O Si O O O O O O O O O O O Si Si Si O O Si Si O O O O Si Si O Si Si O Si O Si O O O O Si O Si Si O O O Si O O O O O Si O O O O O O O Si O Si O Si O O Si Si Si Si O O O O Hf O O O Hf O O O Hf O O Hf O O Hf Hf O O Hf O O O O Hf O O O O Hf Hf O Hf O Hf Hf O Hf O O O Hf O O Hf O O Hf O O O Hf Hf O Hf O O O O Hf Hf O O Hf O O O O O Hf O O O O O U U O O O Be U U O O Be O U O O O O U O O O O O O O", "tags": "1001100011101111001100100000111001101100011111010110100111100001110011001211212221112211222111111221212222212112122211212211211122122112211122211111111111111111111111111111", "positions_angstrom": [[7.631, 8.937, 11.882], [8.002, 7.991, 6.127], [7.133, 3.147, 7.498], [7.879, 6.618, 9.592], [1.084, 5.731, 10.421], [8.863, 3.274, 5.59], [6.727, 7.056, 5.74], [1.797, 2.548, 8.577], [9.578, 7.221, 11.819], [4.659, 5.175, 12.84], [3.486, 6.568, 10.862], [3.029, 1.208, 6.663], [10.057, 9.956, 12.255], [6.511, 10.111, 11.818], [9.851, 3.503, 11.847], [-0.745, 7.422, 16.288], [7.755, 9.486, 5.465], [6.931, 1.698, 5.241], [4.839, 4.431, 11.387], [3.003, 7.811, 11.751], [6.109, 5.636, 7.873], [7.339, 0.576, 7.601], [10.353, 3.418, 10.305], [2.779, 5.827, 8.478], [5.842, 5.8, 6.286], [6.678, 1.872, 8.368], [9.803, 2.257, 8.045], [6.895, 0.259, 6.042], [4.663, 9.13, 9.653], [9.542, 8.08, 14.788], [0.398, 6.294, 11.793], [10.271, 7.116, 8.258], [10.006, 3.238, 6.727], [1.502, 7.415, 12.278], [5.583, 3.026, 11.706], [5.298, 10.439, 6.045], [5.848, 5.275, 10.441], [7.065, 2.47, 11.4], [10.113, 4.796, 7.173], [2.876, 5.554, 6.879], [8.895, 7.682, 8.916], [7.212, 2.176, 9.825], [8.224, 3.492, 11.897], [5.758, 10.108, 10.368], [9.181, 8.765, 11.511], [10.342, 2.112, 12.546], [8.03, 8.326, 7.711], [3.415, 4.152, 10.591], [1.516, 6.285, 6.294], [0.678, 6.715, 16.449], [0.545, 0.768, 11.907], [4.183, 9.732, 8.21], [7.27, 1.022, 12.077], [0.881, 2.665, 6.078], [4.234, 6.1, 6.155], [9.343, 8.882, 9.907], [3.796, 7.816, 13.166], [3.393, 9.022, 10.722], [2.635, 5.483, 10.033], [3.01, 3.944, 6.685], [10.464, 6.344, 6.834], [6.355, 4.455, 5.47], [4.367, 0.51, 7.248], [10.444, 4.882, 12.51], [0.544, 0.947, 10.274], [6.289, 6.341, 9.322], [2.219, 2.569, 6.997], [7.271, 3.165, 5.885], [0.361, 2.255, 9.303], [5.419, 7.714, 9.384], [9.401, 7.14, 5.828], [5.075, 1.674, 8.15], [6.036, 5.338, 21.016], [7.907, 10.652, 24.402], [1.01, 3.012, 19.433], [-0.799, 10.535, 20.864], [4.407, 9.188, 23.009], [7.83, 6.729, 20.707], [0.907, 1.411, 22.822], [0.908, 3.936, 23.01], [6.157, 1.445, 24.778], [4.429, 6.66, 20.525], [1.874, 4.062, 17.114], [7.966, 8.205, 19.268], [6.156, 8.07, 23.298], [2.655, 6.696, 24.77], [3.77, 9.822, 15.309], [7.736, 1.907, 17.501], [0.907, 10.653, 24.403], [2.658, 9.504, 24.83], [7.905, 1.406, 22.819], [4.294, 1.364, 20.653], [2.88, 2.882, 14.044], [6.074, 8.539, 17.351], [7.808, 2.716, 19.423], [6.156, 7.876, 21.065], [2.042, 5.859, 17.599], [2.657, 1.446, 24.774], [0.907, 9.186, 23.011], [5.343, 5.818, 18.657], [4.408, 6.662, 22.817], [6.093, 3.937, 19.573], [2.657, 2.821, 23.303], [7.907, 3.931, 23.014], [4.407, 5.405, 24.399], [6.154, 4.256, 24.829], [2.655, 8.072, 23.3], [6.778, 5.744, 17.235], [6.156, 9.504, 24.825], [-0.688, 9.337, 19.203], [2.609, 10.481, 20.622], [-0.842, 4.253, 24.829], [6.074, 2.567, 21.192], [4.408, 10.654, 24.402], [7.908, 9.183, 23.011], [-0.846, 6.694, 24.779], [8.009, 1.193, 20.78], [-0.766, 5.252, 21.035], [7.91, 6.655, 22.818], [1.014, 1.296, 20.665], [0.901, 6.66, 22.82], [2.658, 4.255, 24.828], [1.154, 8.45, 19.431], [0.964, 6.79, 20.631], [-0.844, 8.066, 23.304], [6.016, 0.948, 17.089], [1.18, 2.202, 17.416], [8.037, 10.775, 18.832], [-0.842, 9.502, 24.83], [6.156, 6.697, 24.77], [6.193, 10.542, 20.721], [0.906, 5.404, 24.402], [6.156, 2.818, 23.304], [2.706, 5.885, 19.63], [0.895, 1.679, 15.48], [-0.843, 2.818, 23.303], [4.407, 3.938, 23.008], [5.902, 7.944, 14.873], [7.9, 5.341, 19.164], [-0.851, 2.554, 21.146], [4.41, 1.412, 22.821], [7.907, 5.403, 24.402], [-0.845, 1.443, 24.774], [-0.829, 7.814, 21.061], [-0.778, 8.872, 17.12], [7.801, 10.191, 14.682], [4.154, 8.36, 19.424], [-0.671, 10.123, 15.082], [2.812, 1.195, 14.686], [0.323, 5.819, 18.885], [4.643, 2.664, 19.004], [1.122, 9.717, 15.133], [2.683, 8.971, 20.065], [-0.764, 4.094, 19.453], [6.052, 9.413, 19.02], [0.533, 0.606, 18.7], [3.11, 1.588, 16.903], [4.499, 1.487, 17.803], [3.426, 6.465, 16.146], [5.749, 10.025, 15.081], [-0.849, 3.167, 17.672], [9.103, 1.02, 16.381], [1.906, 0.533, 12.714], [6.802, 3.77, 17.413], [4.531, 6.437, 14.501], [2.703, 2.47, 21.214], [8.498, 6.494, 16.654], [4.468, 10.76, 18.867], [5.047, 1.311, 14.657], [5.469, 9.859, 12.995], [5.831, 5.37, 15.475], [2.674, 7.798, 21.265]]}, "run_times": ["melt and quench of 2 cells with the learned potential PET-MAD, 64 runs (172 atoms): 2,895 to 4,950 s each on 4 vCPUs (AMD EPYC, Intel Xeon).", "r²SCAN relaxation, 128 runs (172 atoms): 465 to 4,455 s each on 16 vCPUs (AMD EPYC, Intel Xeon).", "HSE06 single point, 4 runs (172 atoms): 569 to 924 s each on 16 vCPUs (AMD EPYC)."]}